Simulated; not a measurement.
{"formula": "Hf3Zn3N", "space_group": "Fd-3m", "property": "core-level shift in X-ray photoemission", "of": {"line": "N 1s", "reference": "TiN, in space group 225"}, "method": {"name": "r²SCAN without spin–orbit coupling, with a core electron lifted to the Fermi level on one atom in a supercell of 28 atoms, and the valence electrons relaxed (ΔSCF). Our own script subtracts the reference crystal's result", "program": "VASP 6.6.1", "known_error": "In our tests on 43 lines of metals it missed the measured shifts by 0.3 eV on average, and Pd's and Pt's in intermetallics were about 0.6 too high."}, "notes": ["A positive shift is a higher binding energy than the reference's. The initial-state part is from the level's depth in the ground state, and the screening part is positive where the hole is screened less well than in the reference. Satellites, vibrations and surfaces are left out.", "The level's depth is from the crystal's own cell, and the screening part from two runs of the supercell with the same settings, with the hole and without. There the hole's atom is a species of its own, and the others may have softer PAW files.", "The reference was calculated at its measured structure."], "structure": {"origin_choice": 2, "cell": {"a": 11.942}, "sites": [["Hf", "48f", 0.4385, 0.125, 0.125], ["Zn", "16c", 0, 0, 0], ["Zn", "32e", 0.2066, 0.2066, 0.2066], ["N", "16d", 0.5, 0.5, 0.5]], "relaxed_in": "r²SCAN", "starting_structure": "a calculated one from the Materials Project"}, "values": {"binding_energy_from_the_fermi_level_eV": 397.26, "binding_energy_shift_eV": 0.09, "initial_state_part_eV": -0.03, "screening_part_eV": 0.11, "counted_from": "the Fermi level", "reference_counted_from": "the Fermi level"}, "ground_state": {"method": "r²SCAN", "program": "our DFT code", "energy_above_hull_meV_per_atom": 0, "magnetic_order": "none"}, "run_times": {"this_property": ["VASP, r²SCAN ground state with its core levels, 2 runs: 46 s (2 atoms, 22×22×22 k-mesh) and 5.5 min (28 atoms, 6×6×6 k-mesh) on 16 vCPUs.", "VASP, r²SCAN ΔSCF core-level binding energy from a ground state and a core-hole run, 2 runs (4×4×4 k-mesh): 3.4 min (28 atoms) and 6.1 min (54 atoms) on 16 vCPUs (AMD EPYC).", "Together these used 4.2 vCPU-hours.", "Its runs, timed or not, include those on its reference."]}}